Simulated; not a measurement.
{"formula": "Sr3LaV4O12", "space_group": "I4/m", "property": "magnetic moments under pressure", "method": {"name": "r²SCAN+U (U = 1 eV on V), from cells of slightly less and more volume with the shape and atoms relaxed, at 0 K", "program": "dft", "known_error": "In our tests of r²SCAN on three strongly magnetic metals, the net moment's fall with pressure was within 12% of the measured one in two of them, but three times too small in YFe₂, and in 29 crystals whose d ln m/d ln V was 1 or more, another meta-GGA found no magnetic order in half, and typically differed by a factor of two in the rest."}, "notes": ["The remaining notes are on the crystal's structure and ground state.", "r²SCAN+U can choose the wrong magnetic order, or give one to a crystal that really has none.", "A U can give moments to a compound with one d electron that really has none, as it does the metal SrVO₃, and VO₂, whose ions really pair.", "With a U, an order of the d orbitals can distort a crystal far more than it really does."], "caution": "The crystal's structure or ground state is in some doubt; see the notes after the results.", "values": {"log_moment_slope_with_log_volume": 0.61, "hydrostatic_bulk_modulus_GPa": 186}, "structure": {"cell": {"a": 7.68, "c": 7.854}, "sites": [["Sr", "2a", 0, 0, 0], ["Sr", "4c", 0, 0.5, 0], ["La", "2b", 0, 0, 0.5], ["V", "8f", 0.25, 0.25, 0.25], ["O", "8h", 0.2624, 0.2644, 0], ["O", "16i", 0.0065, 0.2479, 0.243]], "relaxed_in": "r²SCAN+U (U = 1 eV on V)", "starting_structure": "a guess, made by putting other elements into another crystal's structure, and relaxing or resizing it with learned potentials"}, "ground_state": {"method": "r²SCAN+U", "program": "dft", "energy_above_hull_meV_per_atom": 0, "magnetic_order": "antiferromagnetic"}, "notes_on_the_results": {"notes": ["With 2% less and more volume (steps of 0.02 in ln V), and the shape and atoms relaxed, in the same magnetic order, the pressure changes by +3.89 and −3.54 GPa, which is a bulk modulus of 186 GPa. Each 1% of volume changes a by 0.31% and c by 0.38%.", "The integral of the spin density's size, which is 0.27 μB per atom, changes by −1.22% when squeezed and by +1.22% when stretched, so d ln m/d ln V is 0.61.", "The remaining notes are on the crystal's structure and ground state.", "The crystal's relaxation began in space group Im-3m with 20 atoms in the primitive cell, and didn't keep that symmetry.", "Against the structure on which the magnetic orders were first compared, the lowest one's relaxation strains the crystal by up to 1.5% and shifts atoms by up to 0.14 Å.", "The crystal comes out as a metal with its U, which suits insulators: a U favours moments, and an order of charges or orbitals that would open a gap can be missed."]}, "run_times": {"this_property": ["r²SCAN+U relaxation in a fixed cell, 7 runs (40 atoms, 200 k-points, spin-polarised): from 93 s (2 steps) to 5.6 min (5 steps) on 16 vCPUs, summing to 22 min."]}}